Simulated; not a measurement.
{"formula": "BaAu2Si", "space_group": "Pm", "property": "Mössbauer parameters", "of": {"nucleus": "197Au"}, "method": {"name": "r²SCAN", "program": "dft", "known_error": "Those of linear gold(I) were 11 to 38% too small, and those of square-planar gold(III) up to 1.9 mm/s off, most of all where the measured one is near zero."}, "notes": ["Spin–orbit coupling is left out, which can move the gradients at and beside Au. In our tests it moved some heavy elements' by next to nothing, and Bi's in Bi₂Se₃ by over half.", "The line was fitted to shifts from −1.47 to +2.45 mm/s, so one outside that range may be further off."], "values": {"sites": {"Au1": {"isomer_shift_mm_per_s": null, "quadrupole_splitting_mm_per_s": -5.03, "Vzz_1e21_V_per_m2": -45.0, "asymmetry": 0.58, "Vzz_axis": "along b"}, "Au2": {"isomer_shift_mm_per_s": null, "quadrupole_splitting_mm_per_s": -4.32, "Vzz_1e21_V_per_m2": -38.5, "asymmetry": 0.6, "Vzz_axis": "along a"}}}, "structure": {"cell": {"a": 4.747, "b": 4.613, "c": 5.092, "beta": 94.24}, "sites": [["Ba", "1a", 0, 0, 0], ["Au", "1a", 0.4838, 0, 0.5206], ["Au", "1b", 0.8225, 0.5, 0.4462], ["Si", "1b", 0.3211, 0.5, 0.5527]], "relaxed_in": "r²SCAN", "starting_structure": "a calculated one from the Alexandria database"}, "ground_state": {"method": "r²SCAN", "program": "dft", "energy_above_hull_meV_per_atom": 73, "magnetic_order": "none"}, "notes_on_the_results": {"notes": ["The parameters are for atoms at rest. Velocities are for the γ ray of 77.3 keV. The splitting has the sign of eQVzz, for the ground level's tabulated quadrupole moment Q of +547 mb (Stone, IAEA, INDC(NDS)-0833, 2021). A site's number counts its element's sites in the structure's order.", "At Au1 the isomer shift comes out as +5.00 mm/s.", "At Au2 the isomer shift comes out as +4.63 mm/s.", "By Löwdin's projections in the DFT code, Au1's d orbitals hold 9.64 electrons, and dxy + dx²−y² − (dxz + dyz)/2 − dz² is +0.12, with z along the axis of Vzz; Au2's d orbitals hold 9.64 electrons, and dxy + dx²−y² − (dxz + dyz)/2 − dz² is +0.13, with z along the axis of Vzz. These counts move charge from anions to cations, so they compare only between sites with like neighbours, and to about 0.03 electron. A positive imbalance makes Vzz more positive, but uneven p orbitals, which aren't counted, often outweigh it.", "The isomer shift is against a source in Pt, from the density at the nucleus by a straight line that is fitted to the measured shifts of 12 sites. It misses those by nearly a fifth of their range, so the shift isn't given as a value."]}, "run_times": {"this_property": ["r²SCAN single point with electric field gradients (4 atoms, 8,976 k-points): 62 s on 16 vCPUs (Intel Xeon).", "r²SCAN single point with electric field gradients on a coarser k-mesh as a check (4 atoms, 3,536 k-points): 3.7 min on 4 vCPUs (Intel Xeon).", "r²SCAN single point (4 atoms, 1,800 k-points): 22 s on 16 vCPUs (AMD EPYC).", "Together these used 37 vCPU-minutes."]}}